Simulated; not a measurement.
{"formula": "Co3FeSe4", "space_group": "Cm", "property": "plasma frequency and Fermi velocity", "method": {"name": "r²SCAN", "program": "The DFT code and BoltzTraP2 26.3.1", "known_error": "In our tests on 28 metals, its plasma frequencies missed the measured ones by 13% in the median and were mostly too high, most of all in the magnets Fe and FeSn, at 1.7 and 2.6 times the measured."}, "notes": ["BoltzTraP2 interpolated the bands from 944 irreducible k-points. The sums over the Fermi surface are at 300 K, without spin–orbit coupling. The plasma frequency is Drude's, unscreened. All electrons are taken to have one mean free path λ, which isn't calculated. Correlations that make electrons heavier are left out.", "These are the figures of the magnetic order that is given, and can change much with that order.", "The remaining notes are on the crystal's structure and ground state.", "r²SCAN can give a metal moments that are too large, or that the real one lacks, and can choose the wrong order."], "caution": "Some of these results are doubtful; see the notes after them.", "structure": {"cell": {"a": 7.896, "b": 7.897, "c": 5.4, "beta": 91.39}, "sites": [["Co", "2a", 0, 0, 0], ["Co", "4b", 0.2312, 0.2527, 0.4992], ["Fe", "2a", 0.9783, 0, 0.5001], ["Se", "2a", 0.2404, 0, 0.747], ["Se", "2a", 0.7342, 0, 0.7578], ["Se", "4b", 0.4784, 0.2474, 0.2461]], "relaxed_in": "r²SCAN", "starting_structure": "a calculated one from the Alexandria database"}, "values": {"plasma_frequency_eV": 0.37, "rms_fermi_velocity_1e5_m_per_s": 1.23, "resistivity_times_mean_free_path_1e-16_ohm_m2": 489, "lowest_plasma_frequency_eV": 0.14, "highest_plasma_frequency_eV": 0.45, "resistivity_times_mean_free_path_along_best_axis_1e-16_ohm_m2": 337, "resistivity_times_mean_free_path_along_worst_axis_1e-16_ohm_m2": null, "spin_polarisation_of_current_percent": 100}, "ground_state": {"method": "r²SCAN", "program": "dft", "energy_above_hull_meV_per_atom": 39, "magnetic_order": "ferrimagnetic", "kind_of_order_is_decided_in_this_method": false}, "notes_on_the_results": {"notes": ["The plasma frequency is 0.45 eV along b, 0.44 along a and 0.14 along c, with a root mean square of 0.37.", "The resistivity times λ is 337 × 10⁻¹⁶ Ω m² along b, 355 along a and 2800 normal to the ab plane, with a harmonic mean of 489. A product of over 999 isn't given as a value, since it is only rough, and the k-mesh's noise can make it far too low.", "The mean plasma frequency is 0.37 eV for the majority spin and 0.02 eV for the minority spin, which add in squares. In these sums the two spins have 0.07 and 0.00 states per eV and atom. With one relaxation time, the current's spin polarisation is 100%, in favour of the majority spin.", "A plasma frequency under 0.2 eV may be mostly the k-mesh's noise.", "In this method it has few carriers, whose number rests on a slight overlap of the bands, so these figures are only rough.", "The remaining notes are on the crystal's structure and ground state.", "The crystal's relaxation began in space group P-43m with 8 atoms in the primitive cell, and didn't keep that symmetry.", "The magnetic order is undecided, since the lowest states are too close to rank with confidence.", "The ground state's bands, in r²SCAN, touch or overlap only slightly, and that functional can close a real gap."]}, "run_times": {"this_property": ["r²SCAN single point with band energies, 6 runs (8 atoms, 540 k-points, spin-polarised): from 50 s (bands at 131 k-points) to 85 s (bands at 472 k-points) on 16 vCPUs (AMD EPYC), summing to 6.7 min.", "BoltzTraP2, band interpolation and Boltzmann transport, 3 runs (8 atoms, 8 bands): from 3 s (337 irreducible k-points) to 6 s (944 irreducible k-points) on 4 vCPUs (AMD EPYC), summing to 13 s.", "Together these used 1.8 vCPU-hours."]}}